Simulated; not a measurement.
{"formula": "YAuZnGa2", "space_group": "I-4m2", "property": "orbital make-up of the electronic states", "method": {"name": "r²SCAN, with Löwdin's projections of the states", "program": "our DFT code", "known_error": "In our tests on 61 crystals, our DFT code and VASP agreed within 0.05 eV on a centre and 1 point on a share nine times in ten, but another choice of orbitals often changes a share by 10 to 60% of itself, and typically moves a centre by 0.1 eV, or by 0.3 for an early metal's d and 0.7 for a metal's p."}, "notes": ["Our DFT code projects the states on free atoms' orbitals, made orthogonal by Löwdin's method, and our own script averages over energy, so counts and shares are approximate.", "A shell's centre is the mean energy of the middle 80% of its filled states, over all its element's atoms, and its marks are the means around their 10% and 90% points. Its count includes its share of the bonds, so a formally empty shell has one too.", "In our tests against measurement (in arXiv:1505.05245 and arXiv:2007.11150), r²SCAN put the d states of Zn and Cd 1.6 to 3.2 eV too high.", "Energies are from the Fermi level, and states are counted down to −12 eV, or −17 for Y 4d, Zn 3d, Ga 4s and Ga 4p. A shell may have gaps between its marks, so its centre is a mean and needn't be a level. Weight in a distant band can pull a mark far out, and the centre too.", "Densities of states are of both spins, and are converged to about 5%, except beside narrow peaks and in dips. Those at the Fermi level are averaged over about 0.1 eV, so beside a steep edge they take in its tail.", "The rest of the states lies in shells that aren't named, such as most elements' outer s, or in no orbital, as between the atoms. Most metals' empty p shells aren't projected on, so their neighbours' counts and shares take in part of that weight.", "The d shell of Y is wide enough to take in part of the neighbours' states, so its weight in the filled states and at the Fermi level can be too high.", "These states are calculated without spin–orbit coupling, which would split Au 5d."], "structure": {"cell": {"a": 4.182, "c": 10.672}, "sites": [["Y", "2a", 0, 0, 0], ["Au", "2c", 0, 0.5, 0.25], ["Zn", "2d", 0, 0.5, 0.75], ["Ga", "4e", 0, 0, 0.3877]], "relaxed_in": "r²SCAN", "starting_structure": "a calculated one from the Alexandria database"}, "values": {"filled_shells": {"Y 4d": {"electrons_per_atom": 2.1, "centre_eV": -2.26, "lower_mark_eV": -7.2, "upper_mark_eV": -0.3}, "Au 5d": {"electrons_per_atom": 9.6, "centre_eV": -5.24, "lower_mark_eV": -6.4, "upper_mark_eV": -3.6}, "Zn 3d": {"electrons_per_atom": 9.9, "centre_eV": -7.58, "lower_mark_eV": -8.0, "upper_mark_eV": -7.0}, "Ga 4s": {"electrons_per_atom": 1.2, "centre_eV": -7.13, "lower_mark_eV": -9.5, "upper_mark_eV": -2.0}, "Ga 4p": {"electrons_per_atom": 2.8, "centre_eV": -3.14, "lower_mark_eV": -7.3, "upper_mark_eV": -0.6}}, "states_at_the_fermi_level_per_eV_per_atom": 0.33, "mean_states_per_eV_per_atom_in_ranges_from_the_fermi_level": {"−1.5 to 0 eV": 0.46, "−0.3 to 0 eV": 0.36, "0 to 0.3 eV": 0.3, "0 to 1.5 eV": 0.23}, "shares_at_the_fermi_level_percent": {"Y 4d": 40, "Ga 4p": 37, "Au 5d": 5, "Ga 4s": 5, "Zn 3d": 1, "the rest": 12}, "states_at_the_fermi_level_per_eV_per_atom_of_its_element": {"Y 4d": 0.66, "Au 5d": 0.088, "Zn 3d": 0.013, "Ga 4s": 0.039, "Ga 4p": 0.3}}, "ground_state": {"method": "r²SCAN", "program": "our DFT code", "energy_above_hull_meV_per_atom": 5, "magnetic_order": "none"}, "notes_on_the_results": {"notes": ["Within 1.5 eV of the Fermi level the density of states, per eV and atom and averaged over about 0.1 eV, is highest (0.53) at −1.05 eV. It stays above half of that from −2.73 to +0.42 eV, which reaches beyond those 1.5 eV. Within 1.5 eV of the Fermi level it is lowest (0.16) at +1.00 eV."]}, "run_times": {"this_property": ["Our DFT code, r²SCAN single point with density of states (5 atoms, 9×9×9 k-mesh, 17×17×17 k-mesh for the density of states): 55 s on 4 vCPUs (AMD EPYC)."]}}